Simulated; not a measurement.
{"formula": "Cr7C3", "space_group": "Pnma", "property": "magnetic moments under pressure", "method": {"name": "r²SCAN, from cells of slightly less and more volume with the shape and atoms relaxed, at 0 K", "program": "dft", "known_error": "In our tests of r²SCAN on three strongly magnetic metals, the net moment's fall with pressure was within 12% of the measured one in two of them, but three times too small in YFe₂, and in 29 crystals whose d ln m/d ln V was 1 or more, another meta-GGA found no magnetic order in half, and typically differed by a factor of two in the rest."}, "notes": ["The remaining notes are on the crystal's structure and ground state.", "r²SCAN puts the magnetic metals Cr, Fe and Co too low in energy beside many of their compounds, so one that has been made can seem unstable, most of all where that element is among its competing phases.", "r²SCAN can give a metal moments that are too large, or that the real one lacks, and can choose the wrong order."], "caution": "Some of these results are doubtful; see the notes after them.", "values": {"log_moment_slope_with_log_volume": 14.0, "hydrostatic_bulk_modulus_GPa": 200}, "structure": {"cell": {"a": 4.501, "b": 6.944, "c": 11.961}, "sites": [["Cr", "4c", 0.0566, 0.25, 0.1235], ["Cr", "4c", 0.2561, 0.25, 0.7027], ["Cr", "4c", 0.2704, 0.25, 0.9141], ["Cr", "8d", 0.0485, 0.0642, 0.3103], ["Cr", "8d", 0.2527, 0.0665, 0.5171], ["C", "4c", 0.4584, 0.25, 0.063], ["C", "8d", 0.035, 0.0319, 0.8486]], "relaxed_in": "r²SCAN", "starting_structure": "a measured one from the Crystallography Open Database"}, "ground_state": {"method": "r²SCAN", "program": "dft", "energy_above_hull_meV_per_atom": 77, "magnetic_order": "antiferromagnetic"}, "notes_on_the_results": {"notes": ["With 2% less and more volume (steps of 0.02 in ln V), and the shape and atoms relaxed, in the same magnetic order, the pressure changes by +4.48 and −3.52 GPa, which is a bulk modulus of 200 GPa. Each 1% of volume changes a by 0.42%, b by 0.30% and c by 0.27%.", "The integral of the spin density's size, which is 0.53 μB per atom, changes by −27.46% when squeezed and by +28.59% when stretched, so d ln m/d ln V is 14.01.", "Its elastic constants didn't settle whether the structure is mechanically stable, and these results are for it with its symmetry kept."]}, "run_times": {"this_property": ["r²SCAN relaxation in a fixed cell, 10 runs (40 atoms, 240 k-points, spin-polarised): from 13 min (2 steps) to 47 min (6 steps) on 16 vCPUs (AMD EPYC), summing to 5.6 h."]}}